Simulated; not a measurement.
{"layers_of": "Cp", "formula": "C5H5", "series": "Only the coverage changes.", "abbreviations": {"Cp": "cyclopentadienyl, C5H5"}, "face": "NbSi₂(10-12)", "about": "Part of a network of reactions for the thermal atomic layer deposition of NbSi2 on itself. The slab was cut from the crystal at rev-vdW-DF2's lattice (a = 4.810, c = 6.607 Å), and is 7.6 Å thick, with its lowest 52% of atoms held and Si outermost. In rev-vdW-DF2 it had the lowest surface energy, by only 1 to 3%, of 24 endings of 6 low-index faces that aren't polar, each in its smallest cell, at chemical potentials midway between those of the film's equilibria with its two neighbouring solids. In rev-vdW-DF2's tests of this slab with Cl, CO and an adatom, a finer k-mesh than the energies' moved an energy of adsorption by up to 0.006 eV (0.5%), a wider cell (where the site was the same) by 0.01 eV (1.0%), and more held layers by 0.03 eV (2.5%), where the percentages are of those energies' mean size.", "method": "Plane-wave PAW DFT in our DFT code. rev-vdW-DF2 made the structures and vibrations, from starts that learned potentials proposed, and r²SCAN+rVV10, optB88-vdW and RPBE are single points on those structures. optB88-vdW is close kin to rev-vdW-DF2, so their agreement shows little. RPBE has no dispersion, so it binds large fragments too weakly, to the slab and to each other. A star marks what is adsorbed. Energies are electronic, with no zero-point energy unless they say so. PET-MAD ran with D3 dispersion. The slab is Nb27Si60, with its lowest 45 atoms held, in a cell of 1.53 nm² by 25 Å, with a dipole correction. Its k-mesh is 2×2 shifted for structures and 3×3 shifted for energies, which are extrapolated from a Gaussian smearing of 0.2 eV. Each energy had a search for lower electronic states. rev-vdW-DF2's also tested for a magnet, and the other methods have spin only where it found one. Each layer is the lowest that was found with every copy whole and touching the slab, and with no atom of the slab over about 1.8 Å from its site. It has to repeat with the cell, so an order that doesn't fit is missed. Copies may not come within bonding distance, of about 1.25 single bonds, except by metal, Si or B atoms, or as bare P. Nothing here tests a layer against breaking up, or against a compound of the film. The cell holds only a few copies, and some counts can't pack evenly in it. So where the binding jumps, and by how much, depends on the cell as well as on the ligand. ", "known_errors": ["Against 9 binding energies of H, O and small molecules on Ru, Rh and Ir, derived from measurements, the mean absolute error was 0.33 eV (29% of the mean size) in rev-vdW-DF2, 0.49 (43%) in r²SCAN+rVV10, 0.33 (29%) in optB88-vdW and 0.29 (25%) in RPBE. In rev-vdW-DF2, all of them were too strong. RPBE's error is mostly that of NH₃ and two alkanes, which it binds too weakly or not at all. In rev-vdW-DF2, 7 differences between them of over 0.2 eV (0.61 on average) were 25% off, and 100% had the right sign. So rev-vdW-DF2 missed our pass mark (0.2 eV and 25%, with differences under 50% off and 85% right in sign). Trends between faces are barely tested. No measured case had a halogen, a precursor or a large ligand, or was on Mo or a compound.", "Against the 7 densest layers seen in vacuum on Ru and Rh, the mean absolute error was 0.10 of a layer (17% of the mean size) in rev-vdW-DF2, 0.14 (23%) in r²SCAN+rVV10, 0.10 (17%) in optB88-vdW and 0.08 (14%) in RPBE. Ours end where one more molecule binds by under 30 kT, partly at assumed temperatures, and Cl's and Br's were 56% and 31% too dense in rev-vdW-DF2, though slow sticking may limit the measured ones. Against 2 measured falls of binding with coverage on Ru, the mean absolute error was 0.18 eV (41% of the mean size) in rev-vdW-DF2, 0.15 (34%) in r²SCAN+rVV10, 0.18 (40%) in optB88-vdW and 0.07 (16%) in RPBE. So rev-vdW-DF2 met our pass mark (20% in the layers, and 0.2 eV and 50% in the falls). No measured case was of a large ligand, or on Mo or a compound.", "For 42 random fragments and faces, a search twice as long from another seed differed by 0.010 eV a copy on average over 216 counts (4% of their mean change with coverage), and 0.24 at worst, where no atom of the slab had moved by over 0.8 Å. Where one had, it was 0.037 eV a copy on average over 69 counts (11% of their mean change with coverage), and 0.23 at worst.", "In 54 random cases with no spin in the narrower cells, VASP's r²SCAN+rVV10 gave the changes in a copy's mean energy with coverage within 0.011 eV of this program's on average (2.4% of their mean size), and 0.05 eV at worst."], "search": "At each count the learned potential PET-MAD began 64 to 128 relaxations, of ordered and random arrangements and of changes to the lowest. Another learned potential also ranked the lowest, with short anneals. DFT relaxed up to 5 of each count, and a lower one may exist.", "reaction": "5 CH4(g) → (Cp)* + 7.5 H2(g)", "how_to_read": "A further copy's energy is the mean for those added since the row before. Structures have z from the clean slab's highest atom, and leave out H. Distances between copies leave out H.", "clean_face_in_rev-vdW-DF2": {"sides_Å": [[14.34, 0.0], [-4.66, 10.7]], "repeats_of_its_smallest_cell": 3, "work_function_eV": 4.98, "highest_atoms_Å": "Si 5.95 6.00 -2.35; Si 2.73 2.43 -2.35; Si 9.18 9.56 -2.35; Si 8.94 4.89 -1.90; Si 5.71 1.33 -1.90; Si -2.18 8.46 -1.90; Si 10.46 1.90 -1.39; Si 2.58 9.04 -1.39; Si -0.65 5.47 -1.39; Nb 6.76 8.52 -1.57; Nb 3.54 4.95 -1.57; Nb 0.31 1.38 -1.57; Nb 6.58 3.77 -1.20; Nb 3.36 0.20 -1.20; Nb 9.81 7.34 -1.20; Nb 7.97 0.89 -0.74; Nb 0.08 8.02 -0.74; Nb 11.19 4.45 -0.74; Si 12.27 0.23 -0.66; Si 4.38 7.36 -0.66; Si 1.15 3.80 -0.66; Si 7.43 6.20 -0.40; Si 4.20 2.64 -0.40; Si -3.68 9.77 -0.40; Si 4.93 9.74 -0.03; Si 1.70 6.17 -0.03; Si 12.81 2.60 -0.03; Si 8.92 3.30 0.00; Si 1.03 10.43 0.00; Si -2.19 6.86 0.00"}, "layers": [{"copies": 1, "per_nm²": 0.7, "each_further_copy_eV": {"rev-vdW-DF2": 5.09, "r²SCAN+rVV10": 5.72, "optB88-vdW": 5.09, "RPBE": 6.54, "range": "1.45 eV, 26% of their mean size (0.63 eV without RPBE)", "signs": "agree"}, "in_rev-vdW-DF2": {"copies_by_their_bonds": {"C to 1 Nb (×2); C to 1 Si": 1}, "bonds_to_the_slab_Å": {"C–Nb": "2.64 to 2.78", "C–Si": "1.95"}, "mean_bader_charge_e": -0.65, "work_function_eV": 4.55, "largest_move_of_a_slab_atom_Å": 0.28, "structure_Å": "C -0.51 6.38 2.56; C -0.16 7.70 2.07; C 1.19 7.69 1.68; C 1.70 6.29 1.86; C 0.58 5.56 2.47"}}, {"copies": 2, "per_nm²": 1.3, "each_further_copy_eV": {"rev-vdW-DF2": 5.23, "r²SCAN+rVV10": 5.86, "optB88-vdW": 5.21, "RPBE": 6.76, "range": "1.55 eV, 27% of their mean size (0.65 eV without RPBE)", "signs": "agree"}, "mean_of_all_copies_eV": {"rev-vdW-DF2": 5.16, "r²SCAN+rVV10": 5.79, "optB88-vdW": 5.15, "RPBE": 6.65}, "in_rev-vdW-DF2": {"copies_by_their_bonds": {"C to 1 Nb (×2); C to 1 Si": 2}, "bonds_to_the_slab_Å": {"C–Nb": "2.58 to 2.79", "C–Si": "1.95 to 1.98"}, "to_the_nearest_other_copy_Å": "3.45", "mean_bader_charge_e": -0.66, "work_function_eV": 4.23, "largest_move_of_a_slab_atom_Å": 0.34, "structure_Å": "C 2.60 9.85 2.53; C 2.94 11.17 2.03; C 4.29 11.18 1.66; C 4.82 9.78 1.84; C 3.70 9.04 2.44; C 10.86 3.13 2.77; C 11.24 4.36 2.13; C 12.54 4.21 1.62; C 12.96 2.80 1.85; C 11.87 2.21 2.64"}}, {"copies": 3, "per_nm²": 2.0, "each_further_copy_eV": {"rev-vdW-DF2": 5.47, "r²SCAN+rVV10": 6.08, "optB88-vdW": 5.4, "RPBE": 7.13, "range": "1.73 eV, 29% of their mean size (0.68 eV without RPBE)", "signs": "agree"}, "mean_of_all_copies_eV": {"rev-vdW-DF2": 5.26, "r²SCAN+rVV10": 5.89, "optB88-vdW": 5.23, "RPBE": 6.81}, "in_rev-vdW-DF2": {"copies_by_their_bonds": {"C to 1 Nb; C to 1 Si": 3}, "bonds_to_the_slab_Å": {"C–Nb": "2.60", "C–Si": "2.00"}, "to_the_nearest_other_copy_Å": "3.28", "mean_bader_charge_e": -0.64, "work_function_eV": 4.0, "largest_move_of_a_slab_atom_Å": 0.48, "structure_Å": "C -0.21 6.65 2.85; C 0.11 7.86 2.14; C 1.37 7.69 1.54; C 1.82 6.29 1.79; C 0.81 5.74 2.68; C 10.90 3.08 2.85; C 11.23 4.29 2.14; C 12.48 4.13 1.54; C 12.93 2.73 1.79; C 11.92 2.17 2.68; C 3.02 10.21 2.85; C 3.34 11.42 2.14; C 4.60 11.26 1.54; C 5.05 9.86 1.79; C 4.04 9.30 2.68"}}, {"copies": 4, "per_nm²": 2.6, "each_further_copy_eV": {"rev-vdW-DF2": 5.59, "r²SCAN+rVV10": 6.46, "optB88-vdW": 5.47, "RPBE": 7.06, "range": "1.59 eV, 26% of their mean size (0.99 eV without RPBE)", "signs": "agree"}, "mean_of_all_copies_eV": {"rev-vdW-DF2": 5.35, "r²SCAN+rVV10": 6.03, "optB88-vdW": 5.29, "RPBE": 6.87}, "in_rev-vdW-DF2": {"copies_by_their_bonds": {"C to 1 Nb (×2); C to 1 Si": 2, "C to 1 Si": 2}, "bonds_to_the_slab_Å": {"C–Nb": "2.60 to 2.78", "C–Si": "1.96 to 2.02"}, "to_the_nearest_other_copy_Å": "3.39 to 3.77", "mean_bader_charge_e": -0.65, "work_function_eV": 4.12, "largest_move_of_a_slab_atom_Å": 0.34, "structure_Å": "C -0.60 6.34 2.55; C -0.22 7.65 2.05; C 1.13 7.60 1.66; C 1.61 6.20 1.85; C 0.47 5.50 2.46; C 3.05 10.17 2.76; C 3.42 11.40 2.12; C 4.74 11.27 1.64; C 5.17 9.87 1.89; C 4.08 9.27 2.66; C 7.78 4.24 2.63; C 6.50 3.90 2.08; C 5.97 5.02 1.47; C 6.96 6.12 1.57; C 8.05 5.56 2.36; C 1.27 0.35 2.16; C 0.84 -0.97 1.63; C -0.58 -1.08 2.05; C -0.94 0.07 2.69; C 0.20 0.96 2.75"}}, {"copies": 5, "per_nm²": 3.3, "each_further_copy_eV": {"rev-vdW-DF2": 5.71, "r²SCAN+rVV10": 6.29, "optB88-vdW": 5.6, "RPBE": 7.44, "range": "1.84 eV, 29% of their mean size (0.69 eV without RPBE)", "signs": "agree"}, "mean_of_all_copies_eV": {"rev-vdW-DF2": 5.42, "r²SCAN+rVV10": 6.08, "optB88-vdW": 5.35, "RPBE": 6.99}, "in_rev-vdW-DF2": {"copies_by_their_bonds": {"C to 1 Si": 2, "C to 1 Nb; C to 1 Si": 2, "C to 1 Nb (×2); C to 1 Si": 1}, "bonds_to_the_slab_Å": {"C–Nb": "2.58 to 2.77", "C–Si": "1.99 to 2.02"}, "to_the_nearest_other_copy_Å": "3.25 to 3.63", "mean_bader_charge_e": -0.64, "work_function_eV": 3.98, "largest_move_of_a_slab_atom_Å": 0.58, "structure_Å": "C 6.54 6.60 2.39; C 7.20 5.62 1.52; C 6.33 4.43 1.59; C 5.25 4.71 2.39; C 5.38 6.05 2.89; C -3.42 10.80 2.42; C -3.54 9.54 1.66; C -4.71 8.86 2.25; C -5.24 9.66 3.22; C -4.43 10.86 3.33; C 2.95 10.31 2.81; C 3.32 11.50 2.09; C 4.59 11.30 1.52; C 5.01 9.90 1.82; C 3.95 9.38 2.69; C -0.22 6.66 2.85; C 0.14 7.87 2.15; C 1.38 7.67 1.53; C 1.78 6.26 1.76; C 0.77 5.72 2.66; C 10.87 3.15 2.85; C 11.85 2.20 2.66; C 12.86 2.71 1.75; C 12.48 4.13 1.51; C 11.24 4.34 2.13"}}, {"copies": 6, "per_nm²": 3.9, "each_further_copy_eV": {"rev-vdW-DF2": 6.17, "r²SCAN+rVV10": 6.85, "optB88-vdW": 5.92, "RPBE": 7.74, "range": "1.82 eV, 27% of their mean size (0.93 eV without RPBE)", "signs": "agree"}, "mean_of_all_copies_eV": {"rev-vdW-DF2": 5.54, "r²SCAN+rVV10": 6.21, "optB88-vdW": 5.45, "RPBE": 7.11}, "in_rev-vdW-DF2": {"copies_by_their_bonds": {"C to 1 Si": 3, "C to 1 Nb; C to 1 Si": 3}, "bonds_to_the_slab_Å": {"C–Nb": "2.56", "C–Si": "2.00 to 2.01"}, "to_the_nearest_other_copy_Å": "3.25 to 3.29", "mean_bader_charge_e": -0.62, "work_function_eV": 4.09, "largest_move_of_a_slab_atom_Å": 0.73, "structure_Å": "C 7.34 7.46 2.32; C 7.87 6.23 1.68; C 7.38 5.13 2.54; C 6.61 5.65 3.53; C 6.58 7.10 3.40; C 4.11 3.89 2.32; C 4.64 2.67 1.68; C 4.15 1.56 2.54; C 3.39 2.08 3.53; C 3.35 3.53 3.40; C -3.77 11.02 2.32; C -3.24 9.80 1.68; C -3.73 8.70 2.54; C -4.50 9.22 3.53; C -4.53 10.66 3.40; C 2.88 10.18 2.81; C 3.25 11.39 2.13; C 4.49 11.20 1.50; C 4.87 9.78 1.71; C 3.85 9.24 2.60; C -0.34 6.61 2.81; C 0.02 7.82 2.13; C 1.26 7.63 1.50; C 1.65 6.22 1.71; C 0.63 5.67 2.60; C 10.77 3.05 2.81; C 11.74 2.10 2.60; C 12.76 2.65 1.71; C 12.37 4.06 1.50; C 11.13 4.26 2.13"}}, {"copies": 7, "per_nm²": 4.6, "each_further_copy_eV": {"rev-vdW-DF2": 6.26, "r²SCAN+rVV10": 7.31, "optB88-vdW": 6.28, "RPBE": 8.29, "range": "2.03 eV, 29% of their mean size (1.05 eV without RPBE)", "signs": "agree"}, "mean_of_all_copies_eV": {"rev-vdW-DF2": 5.65, "r²SCAN+rVV10": 6.37, "optB88-vdW": 5.57, "RPBE": 7.28}, "in_rev-vdW-DF2": {"copies_by_their_bonds": {"C to 1 Si": 3, "C to 1 Nb and 1 Si; H to 1 Nb": 2, "C to 1 Nb; C to 1 Si": 1, "C to 1 Nb; C to 1 Si (×2); C to 2 Nb; H to 1 Nb": 1}, "bonds_to_the_slab_Å": {"C–Nb": "2.33 to 2.73", "C–Si": "1.93 to 2.02", "H–Nb": "2.02 to 2.12"}, "to_the_nearest_other_copy_Å": "3.03 to 3.36", "mean_bader_charge_e": -0.78, "work_function_eV": 4.17, "largest_move_of_a_slab_atom_Å": 0.66, "structure_Å": "C 9.62 5.31 2.23; C 10.00 4.09 1.48; C 9.95 3.02 2.52; C 9.55 3.55 3.70; C 9.36 4.98 3.53; C 5.96 8.39 3.88; C 7.35 8.62 3.50; C 7.38 9.51 2.47; C 5.99 9.93 2.14; C 5.15 9.15 3.09; C 0.23 1.52 2.35; C -1.04 2.22 2.05; C -1.13 3.27 3.09; C -0.02 3.20 3.89; C 0.82 2.11 3.43; C 2.74 6.54 3.90; C 1.73 6.78 3.03; C 1.58 5.61 2.12; C 2.60 4.65 2.61; C 3.29 5.21 3.64; C 6.79 1.62 2.82; C 7.29 0.69 1.93; C 6.36 -0.45 1.89; C 5.32 -0.14 2.87; C 5.57 1.12 3.38; C 5.54 4.11 1.28; C 4.71 4.99 0.47; C 5.04 6.42 0.87; C 6.53 6.26 1.25; C 6.65 4.83 1.66; C -1.34 7.84 1.41; C -1.65 6.82 2.45; C -2.51 7.37 3.37; C -2.76 8.74 3.02; C -2.07 9.04 1.87"}}, {"copies": 8, "per_nm²": 5.2, "mean_of_all_copies_eV": {"rev-vdW-DF2": 5.89, "r²SCAN+rVV10": 6.58, "optB88-vdW": 5.79, "RPBE": 7.61}, "in_rev-vdW-DF2": {"copies_by_their_bonds": {"C to 1 Si": 4, "C to 1 Nb and 1 Si; H to 1 Nb": 2, "C to 1 Nb; C to 1 Nb and 1 Si; C to 1 Si; H to 1 Nb (×2)": 1, "C to 1 Nb; C to 1 Si; H to 1 Nb": 1}, "bonds_to_the_slab_Å": {"C–Nb": "2.24 to 2.77", "C–Si": "1.95 to 2.04", "H–Nb": "2.11 to 2.28"}, "to_the_nearest_other_copy_Å": "3.05 to 3.20", "mean_bader_charge_e": -0.74, "work_function_eV": 4.04, "largest_move_of_a_slab_atom_Å": 1.1, "structure_Å": "C 4.86 7.09 2.20; C 5.89 6.23 2.11; C 5.86 5.52 0.79; C 4.48 5.84 0.25; C 4.06 7.10 0.96; C -0.25 1.68 2.87; C -1.37 2.36 2.19; C -1.79 3.39 3.18; C -1.00 3.30 4.28; C -0.04 2.24 4.10; C -2.81 8.44 3.20; C -3.55 7.38 2.59; C -4.24 7.90 1.51; C -3.99 9.35 1.43; C -3.03 9.61 2.52; C 7.25 9.13 2.46; C 6.00 9.93 2.31; C 6.02 10.79 3.53; C 7.12 10.51 4.27; C 7.90 9.49 3.60; C 2.66 2.21 1.86; C 3.18 2.90 2.92; C 4.62 2.85 2.86; C 4.99 2.07 1.79; C 3.76 1.62 1.08; C 2.57 10.66 2.72; C 1.63 9.82 1.93; C 0.42 9.74 2.77; C 0.62 10.44 3.92; C 1.96 11.00 3.90; C 0.32 6.92 3.94; C -0.24 6.12 2.99; C 0.84 5.36 2.31; C 2.08 5.81 3.00; C 1.75 6.74 3.94; C 8.81 4.91 2.14; C 9.74 4.01 1.43; C 9.72 2.77 2.25; C 8.85 2.94 3.30; C 8.29 4.26 3.23"}}, {"copies": 9, "per_nm²": 5.9, "mean_of_all_copies_eV": {"rev-vdW-DF2": 6.09, "r²SCAN+rVV10": 6.79, "optB88-vdW": 6.02, "RPBE": 7.9}, "in_rev-vdW-DF2": {"copies_by_their_bonds": {"C to 1 Si": 6, "C to 1 Nb (×2); C to 1 Nb and 1 Si; C to 1 Si": 1, "C to 1 Nb; C to 1 Nb and 1 Si; C to 1 Si (×2); C to 2 Nb": 1, "C to 1 Nb and 1 Si; H to 1 Nb": 1}, "bonds_to_the_slab_Å": {"C–Nb": "2.28 to 2.61", "C–Si": "1.90 to 2.20", "H–Nb": "1.96"}, "to_the_nearest_other_copy_Å": "2.91 to 3.09", "mean_bader_charge_e": -0.85, "work_function_eV": 3.95, "largest_move_of_a_slab_atom_Å": 1.73, "structure_Å": "C 11.60 7.06 1.56; C 11.86 5.60 1.53; C 10.64 4.89 1.54; C 9.61 5.88 1.36; C 10.14 7.17 1.38; C 3.33 2.49 4.19; C 1.95 2.09 4.10; C 1.51 2.33 2.84; C 2.60 2.88 2.02; C 3.74 2.95 2.97; C 6.09 9.74 2.11; C 5.35 9.38 3.36; C 6.06 8.45 4.05; C 7.27 8.13 3.32; C 7.28 8.87 2.17; C 12.97 1.09 2.72; C 12.62 2.42 2.17; C 12.74 3.31 3.38; C 13.01 2.54 4.47; C 13.15 1.16 4.06; C 9.32 2.02 2.87; C 8.46 3.02 2.20; C 8.30 4.07 3.26; C 8.96 3.69 4.39; C 9.60 2.41 4.15; C -3.41 10.19 1.64; C -1.94 10.32 1.76; C -1.53 9.84 2.97; C -2.70 9.41 3.71; C -3.81 9.59 2.93; C 1.96 5.67 3.46; C 1.12 5.87 2.24; C 0.27 7.04 2.62; C 0.54 7.40 3.90; C 1.59 6.55 4.42; C 4.72 4.38 0.32; C 3.80 5.59 0.73; C 4.74 6.78 0.89; C 6.17 6.18 1.06; C 6.06 4.69 0.84; C 6.01 1.11 2.19; C 6.78 0.17 1.34; C 7.12 -0.95 2.27; C 6.69 -0.61 3.52; C 6.00 0.65 3.47"}}], "denser_layers": "The search stopped once further copies bound over 3.5 eV more weakly than a lone one on PET-MAD. The last rows may lie past any real saturation.", "whether_the_methods_agree_on_further_copies": {"margin_eV": 0.05, "on_each_member's_sign": {"agree": 7, "disagree": 0}, "on_each_pair's_order": {"agree": 19, "disagree": 2}}, "doubts": ["Some of these results are doubtful; see the notes after them."], "notes_on_the_results": {"doubts": ["With 8, 9 in the cell, atoms of the slab move by up to 1.7 Å, which the listed structures don't show. So those energies include a lifting of atoms or a rebuilding of the face, which wasn't searched for itself. They can lie several eV a cell above the lowest, so no further copy's energy is listed between such a row and the next."]}, "run_times": ["a search for a fragment's layers with the learned potential PET-MAD (187 atoms): 9,416 s on 16 vCPUs (AMD EPYC).", "anneals by molecular dynamics, and relaxations with a learned potential, and not DFT, 9 runs (97 to 177 atoms): 85 to 147 s each on one shared H100.", "relaxations with a learned potential, and not DFT, 9 runs (97 to 177 atoms): 2 to 4 s each on one shared H100.", "rev-vdW-DF2 relaxation of a slab in our DFT code, 38 runs (87 to 177 atoms): 33 to 1,151 s each on 16 vCPUs (AMD EPYC, Intel Xeon).", "rev-vdW-DF2 single point on a slab in our DFT code, with a search for lower electronic states, 11 runs (87 to 177 atoms): 16 to 627 s each on 16 vCPUs (AMD EPYC, Intel Xeon).", "r²SCAN+rVV10 single point on a slab in our DFT code, with a search for lower electronic states, 10 runs (87 to 177 atoms): 89 to 588 s each on 16 vCPUs (AMD EPYC, Intel Xeon).", "optB88-vdW single point on a slab in our DFT code, with a search for lower electronic states, 10 runs (87 to 177 atoms): 48 to 123 s each on 16 vCPUs (AMD EPYC, Intel Xeon).", "RPBE single point on a slab in our DFT code, with a search for lower electronic states, 10 runs (87 to 177 atoms): 24 to 108 s each on 16 vCPUs (AMD EPYC, Intel Xeon)."]}